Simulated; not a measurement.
{"formula": "Mg3Pt4B3", "space_group": "I-43d", "property": "orbital make-up of the electronic states", "method": {"name": "r²SCAN, with Löwdin's projections of the states", "program": "our DFT code", "known_error": "In our tests on 61 crystals, our DFT code and VASP agreed within 0.05 eV on a centre and 1 point on a share nine times in ten, but another choice of orbitals often changes a share by 10 to 60% of itself, and typically moves a centre by 0.1 eV, or by 0.3 for an early metal's d and 0.7 for a metal's p."}, "notes": ["Our DFT code projects the states on free atoms' orbitals, made orthogonal by Löwdin's method, and our own script averages over energy, so counts and shares are approximate.", "A shell's centre is the mean energy of the middle 80% of its filled states, over all its element's atoms, and its marks are the means around their 10% and 90% points. Its count includes its share of the bonds, so a formally empty shell has one too.", "Energies are from the Fermi level, and states are counted down to −12 eV, or −17 for B 2p. A shell may have gaps between its marks, so its centre is a mean and needn't be a level. Weight in a distant band can pull a mark far out, and the centre too.", "Densities of states are of both spins, and are converged to about 5%, except beside narrow peaks and in dips. Those at the Fermi level are averaged over about 0.1 eV, so beside a steep edge they take in its tail.", "The rest of the states lies in shells that aren't named, such as most elements' outer s, or in no orbital, as between the atoms. Most metals' empty p shells aren't projected on, so their neighbours' counts and shares take in part of that weight.", "These states are calculated without spin–orbit coupling, which would split Pt 5d."], "structure": {"cell": {"a": 8.017}, "sites": [["Mg", "12a", 0.375, 0, 0.25], ["Pt", "16c", 0.0779, 0.0779, 0.0779], ["B", "12b", 0.875, 0, 0.25]], "relaxed_in": "r²SCAN", "starting_structure": "a calculated one from the Open Quantum Materials Database"}, "values": {"filled_shells": {"Pt 5d": {"electrons_per_atom": 9.0, "centre_eV": -4.41, "lower_mark_eV": -6.7, "upper_mark_eV": -2.5}, "B 2p": {"electrons_per_atom": 2.9, "centre_eV": -4.72, "lower_mark_eV": -7.2, "upper_mark_eV": -1.2}}, "states_at_the_fermi_level_per_eV_per_atom": 0.12, "mean_states_per_eV_per_atom_in_ranges_from_the_fermi_level": {"−1.5 to 0 eV": 0.2, "−0.3 to 0 eV": 0.12, "0 to 0.3 eV": 0.18, "0 to 1.5 eV": 0.24}, "shares_at_the_fermi_level_percent": {"B 2p": 40, "Pt 5d": 27, "the rest": 32}, "states_at_the_fermi_level_per_eV_per_atom_of_its_element": {"Pt 5d": 0.082, "B 2p": 0.16}}, "ground_state": {"method": "r²SCAN", "program": "our DFT code", "energy_above_hull_meV_per_atom": 48, "magnetic_order": "none"}, "notes_on_the_results": {"notes": ["Within 1.5 eV of the Fermi level the density of states, per eV and atom and averaged over about 0.1 eV, is highest (0.50) at −1.45 eV. Within 1.5 eV of the Fermi level it is lowest (0.11) at −0.70 eV."]}, "run_times": {"this_property": ["Our DFT code, r²SCAN single point with density of states (20 atoms, 6×6×6 k-mesh, 12×12×12 k-mesh for the density of states): 54 s on 16 vCPUs (Intel Xeon)."]}}